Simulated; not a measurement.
{"formula": "Cs2AgCuBr4", "space_group": "Fddd", "property": "spin–orbit splittings at the band edges", "method": {"name": "r²SCAN with spin–orbit coupling", "program": "dft", "known_error": "In our tests on 11 semiconductors with no atom heavier than tellurium, r²SCAN's split-off energies were typically 5% under the measured ones (in Carrier and Wei, arXiv:cond-mat/0403409), while its gaps are usually too narrow, and its spin splittings have had only one test against measurement (Sakano et al., arXiv:1205.3005)."}, "notes": ["The bands, and so the gap, were made self-consistent with spin–orbit coupling, with no atom moved.", "The crystal has an inversion, which with time reversal keeps every level twofold, so no band's spins are split.", "Coordinates of k are in the reciprocal axes of the conventional cell.", "The remaining notes are on the crystal's structure and ground state.", "r²SCAN binds monovalent Cu in halides too weakly against divalent Cu and the metal, by 0.3 to 0.5 eV for each Cu atom in our tests against measurement. So it makes the real CuCl, CuBr and CuI unstable, and halides with less Cu too stable.", "r²SCAN+rVV10 puts Cu's and Ag's filled d levels too high, so such a compound's gap is typically 1 to 2 eV too narrow, and can close."], "values": {"r²SCAN_gap_without_the_coupling_eV": 2.29, "r²SCAN_gap_with_the_coupling_eV": 2.27, "valence_top_at": "near k = (0.58, 0.08, 0.08)", "conduction_bottom_at": "Γ", "valence_spin_splitting_meV": 0, "valence_spin_splitting_coefficient_α_eV_Å": 0, "conduction_spin_splitting_meV": 0, "conduction_spin_splitting_coefficient_α_eV_Å": 0}, "structure": {"origin_choice": 2, "cell": {"a": 5.839, "b": 14.502, "c": 25.63}, "sites": [["Cs", "16g", 0.125, 0.125, 0.3026], ["Ag", "8a", 0.125, 0.125, 0.125], ["Cu", "8b", 0.125, 0.125, 0.625], ["Br", "32h", 0.1028, 0.2685, 0.8178]], "relaxed_in": "r²SCAN+rVV10", "starting_structure": "a calculated one from the Alexandria database"}, "ground_state": {"method": "r²SCAN+rVV10", "program": "dft", "energy_above_hull_meV_per_atom": 35, "magnetic_order": "none"}, "notes_on_the_results": {"notes": ["Without the coupling, neither edge is a threefold level that lies clear of the other bands, so no split-off energy is given."]}, "run_times": {"this_property": ["r²SCAN single point, 2 runs (16 atoms): 16 s (20 k-points) and 31 s (80 k-points) on 4 vCPUs (Intel Xeon).", "r²SCAN single point with band energies (16 atoms, 20 k-points, bands at 45 k-points): 17 s on 16 vCPUs (Intel Xeon).", "r²SCAN single point with band energies (16 atoms, 20 k-points, bands at 11 k-points): 23 s on 4 vCPUs (Intel Xeon).", "r²SCAN+SOC single point with band energies (16 atoms, 20 k-points, with a search for the band edges over many further k-points): 39 s on 16 vCPUs (Intel Xeon).", "Together these used 20 vCPU-minutes."]}}